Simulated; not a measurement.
{"formula": "Tl3Fe2Se4", "space_group": "C2/m", "property": "magnetic ground state among collinear orders", "method": {"name": "r²SCAN+rVV10", "program": "dft", "known_error": "On insulators without a U in our tests, it told rightly whether a magnet has a net moment or is an antiferromagnet in 124 of 135, missed measured ordered moments by 0.4 μB on average, and gave an order to 9 of 22 that really have none. Its competing phases and elements may have used any of our builds. Put on one zero, their energies agreed within 0.13 meV per atom in nine of ten, but about one magnetic run in fifty ended in another state."}, "notes": ["The moments are spins alone, and a site's is that within a sphere whose radius is about 0.4 of its atom's shortest bond.", "A label such as Se1 counts that element's sites, in the structure's order.", "The values with spin–orbit coupling rest on a further run, with no atom moved and the spins started along c. All the others leave it out.", "r²SCAN's large moments can open a gap in a chalcogenide or pnictide of Fe, Co or Ni that is really a metal, as FeSe is, though a real gap may also be over twice as wide."], "caution": "Some of these results are doubtful; see the notes after them.", "values": {"magnetic_order": "antiferromagnetic", "kind_of_order_is_decided_in_this_method": true, "net_moment_μB_per_formula_unit": 0.0, "site_moments_μB": {"Fe": [3.28, -3.28], "Se1": [0.05, -0.05], "Se2": [0.11, -0.11]}, "with_spin_orbit": {"sizes_of_spin_moments_μB": {"Fe": 3.28}}, "without_it_on_the_same_k_points": {"sizes_of_spin_moments_μB": {"Fe": 3.28}}, "list_of_orders": [{"order": "the ground state's order (spins opposed in half of the Fe–Fe pairs at 2.78 Å, all at 6.67 Å and all at 7.33 Å)", "energy_meV_per_magnetic_atom": -213}, {"order": "spins opposed in half of the Fe–Fe pairs at 2.78 Å, none at 6.67 Å and all at 7.33 Å", "energy_meV_per_magnetic_atom": -211}, {"order": "spins opposed in half of the Fe–Fe pairs at 2.78 Å, all at 6.67 Å and none at 7.33 Å", "energy_meV_per_magnetic_atom": -205}, {"order": "spins opposed in none of the Fe–Fe pairs at 2.78 Å, all at 6.67 Å and none at 7.33 Å", "energy_meV_per_magnetic_atom": -6.0}, {"order": "spins opposed in all of the Fe–Fe pairs at 2.78 Å, all at 6.67 Å and all at 7.33 Å", "energy_meV_per_magnetic_atom": -1.0}, {"order": "parallel spins", "energy_meV_per_magnetic_atom": 0}]}, "structure": {"cell": {"a": 14.887, "b": 3.992, "c": 9.41, "beta": 120.11}, "sites": [["Tl", "2a", 0, 0, 0], ["Tl", "4i", 0.3719, 0, 0.2525], ["Fe", "4i", 0.2992, 0, 0.6165], ["Se", "4i", 0.1163, 0, 0.4109], ["Se", "4i", 0.3055, 0, 0.8707]], "relaxed_in": "r²SCAN+rVV10", "starting_structure": "a calculated one from the Alexandria database"}, "ground_state": {"method": "r²SCAN+rVV10", "program": "dft", "energy_above_hull_meV_per_atom": 9}, "notes_on_the_results": {"notes": ["By their coarse meshes of k-points, the list's energies can be several meV off.", "Spins are opposed in half of the Fe–Fe pairs at 2.78 Å and in all at 3.99 Å. The spins form (110) layers 1.5 to 2.3 Å apart, two up and two down.", "This is the lowest state found from 20 collinear starts. The list's distances and energies, per Fe, are from rougher runs with fewer k-points, on one structure close to the final one. With the two compared states relaxed and with the full k-points, this state lies 195 meV per Fe below parallel spins. The list leaves out further states, from +3.6 up. In the list, the states at −6.0, −1.0 and 0 are metals.", "In its magnetic order, a distortion strains the crystal by up to 1.8% and shifts atoms by up to 0.09 Å, which is averaged out in the structure that is given. Before that averaging, Fe has 4 Se at 2.35 to 2.46 Å."]}}